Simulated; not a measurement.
{"formula": "CuNi5Se8", "space_group": "F-43m", "property": "Bader charges", "method": {"name": "r²SCAN, with Bader's analysis of the density", "program": "our DFT code", "known_error": "In our tests on over 100 crystals, our DFT code's and VASP's mean charges of an element differed by 0.01 e in the median, and by about 0.3 e at most, in perchlorates, where our DFT code's match a calculation with all the electrons."}, "notes": ["Sites are numbered by element in the order of the structure's list, and are given only where an element's atoms differ by 0.05 e or more.", "A Bader charge is not an oxidation state: in a salt it's usually smaller, and in an alloy it also counts how the atoms share the space.", "Our own script averages the atoms' charges, and gives any maximum of the density on a bond between two like atoms of a non-metal or metalloid to those atoms.", "Electrons between the atoms, as in an electride, count as an atom's unless the density has a maximum there.", "The remaining notes are on the crystal's structure and ground state.", "Without a U, r²SCAN can turn an insulating sulfide or selenide with moments into a metal, as r²SCAN did GaV₄S₈ in our tests, though most such metals had no gap in HSE06 either.", "r²SCAN can give a metal moments that are too large, or that the real one lacks, and can choose the wrong order."], "values": {"mean_charges_e": {"Cu": 0.44, "Ni": 0.52, "Se": -0.38}, "charges_of_unlike_sites_e": {"Ni1": 0.41, "Ni2": 0.55}, "mean_basin_volumes_Å3": {"Cu": 14.5, "Ni": 11.3, "Se": 22.6}}, "structure": {"cell": {"a": 10.019}, "sites": [["Cu", "4a", 0, 0, 0], ["Ni", "4c", 0.25, 0.25, 0.25], ["Ni", "16e", 0.625, 0.625, 0.625], ["Se", "16e", 0.3836, 0.3836, 0.3836], ["Se", "16e", 0.8646, 0.8646, 0.8646]], "relaxed_in": "r²SCAN", "starting_structure": "a calculated one from the Open Quantum Materials Database"}, "ground_state": {"method": "r²SCAN", "program": "our DFT code", "energy_above_hull_meV_per_atom": 4, "magnetic_order": "ferrimagnetic"}, "run_times": {"this_property": ["Our DFT code, r²SCAN single point with Bader charges (14 atoms, 7×7×7 k-mesh, spin-polarised): 2.0 min on 4 vCPUs (AMD EPYC)."]}}